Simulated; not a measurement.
{"formula": "Ba2Mg6In", "space_group": "C2/m", "property": "plasma frequency and Fermi velocity", "method": {"name": "r²SCAN", "program": "The DFT code and BoltzTraP2 26.3.1", "known_error": "In our tests on 28 metals, its plasma frequencies missed the measured ones by 13% in the median and were mostly too high, most of all in the magnets Fe and FeSn, at 1.7 and 2.6 times the measured."}, "notes": ["BoltzTraP2 interpolated the bands from 4365 irreducible k-points. The sums over the Fermi surface are at 300 K, without spin–orbit coupling. The plasma frequency is Drude's, unscreened. All electrons are taken to have one mean free path λ, which isn't calculated. Correlations that make electrons heavier are left out."], "values": {"plasma_frequency_eV": 3.31, "rms_fermi_velocity_1e5_m_per_s": 4.81, "resistivity_times_mean_free_path_1e-16_ohm_m2": 23.4, "lowest_plasma_frequency_eV": 3.21, "highest_plasma_frequency_eV": 3.43, "resistivity_times_mean_free_path_along_best_axis_1e-16_ohm_m2": 21.2, "resistivity_times_mean_free_path_along_worst_axis_1e-16_ohm_m2": 25.1}, "structure": {"cell": {"a": 10.727, "b": 6.942, "c": 7.405, "beta": 96.68}, "sites": [["Ba", "4i", 0.3414, 0, 0.1161], ["Mg", "4i", 0.1295, 0, 0.6769], ["Mg", "8j", 0.1152, 0.2735, 0.3676], ["In", "2a", 0, 0, 0]], "relaxed_in": "r²SCAN", "starting_structure": "a calculated one from the Alexandria database"}, "ground_state": {"method": "r²SCAN", "program": "dft", "energy_above_hull_meV_per_atom": 68, "magnetic_order": "none"}, "notes_on_the_results": {"notes": ["The plasma frequency is 3.43 eV at 13° from [101], 3.28 at 8° from [10−1] and 3.21 along b, with a root mean square of 3.31. On their own k-mesh, these sums have 0.55 states per eV and atom at the Fermi level.", "The resistivity times λ is 21.2 × 10⁻¹⁶ Ω m² at 14° from the normal to the ab plane, 24.2 at 14° from a and 25.1 along b, with a harmonic mean of 23.4."]}, "run_times": {"this_property": ["r²SCAN single point with band energies, 10 runs (9 atoms, 180 k-points): from 9 s (bands at 86 k-points) to 47 s (bands at 2,183 k-points) on 16 vCPUs (AMD EPYC), summing to 3.8 min.", "BoltzTraP2, band interpolation and Boltzmann transport, 4 runs (9 atoms): from 3 s (6 bands, 86 irreducible k-points) to 14 s (7 bands, 1,628 irreducible k-points) on 4 vCPUs (AMD EPYC), summing to 26 s.", "BoltzTraP2, band interpolation and Boltzmann transport (9 atoms, 7 bands, 4,365 irreducible k-points): 47 s on 32 vCPUs (AMD EPYC).", "Together these used 87 vCPU-minutes."]}}